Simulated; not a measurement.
{"formula": "V12O29", "space_group": "C2/m", "property": "surface energy and work function", "of": {"face": "(6 0 1)", "terminations": ["O, with VO (out of VO3) at 0.49 Å, O (out of VO) at 1.54 Å, half a plane of O at 1.69 Å, VO at 2.13 Å, 4 O (out of 7 O) at 2.29 Å, V at 2.68 Å, half a plane of O at 2.88 Å, V (out of VO) at 2.99 Å and V at 3.23 Å beneath it as cut", "O (out of VO), with half a plane of O at 0.15 Å, VO at 0.59 Å, 3 O (out of 7 O) at 0.75 Å, V at 1.14 Å, half a plane of O at 1.34 Å, V (out of VO) at 1.45 Å, V at 1.69 Å, O at 1.79 Å, VO at 2.16 Å, O at 2.32 Å, 2 O (out of VO3) at 2.54 Å, 2 O at 2.67 Å, VO3 at 2.81 Å and VO at 3.19 Å beneath it as cut"]}, "method": {"name": "r²SCAN on a slab", "program": "dft", "known_error": "In our r²SCAN tests on four faces of Fe and Ni, work functions were 0.25 to 1.0 eV too low, and Fe's mean surface energy matched measurement; other magnets' are untested."}, "notes": ["The slab was started in the crystal's magnetic order, and no other was tried at the face.", "The surface stress is rough: in our test on one face of a metal, it went from 0.8 to 1.9 N/m with the mesh and the thickness.", "The moments are sizes, for each element's outermost atoms, however deep those lie. Each is within a sphere whose radius is about 0.4 of its atom's shortest bond, so a change in that bond at the face changes the value by that alone.", "The cut isn't flat, but goes round some atoms.", "The cut breaks 8.5 V–O (1.99 to 2.44 Å) bonds per nm², for the two new faces together.", "The slab's two sides differ, so its energy and stress are their means, and any pair of numbers is in the order of the terminations.", "The slab's atoms weren't shaken in DFT, so any distortion that orders the orbitals at the face may have been missed. In our tests with a U on six faces whose ions have a choice of orbitals, shaking lowered two surface energies, by 12 and 23%.", "The slab is bare and stoichiometric. A learned potential (PET-OMat) chose its cut and starting positions, from which r²SCAN relaxed it, with its middle held. A reconstruction may have been missed, and no other thickness was tried.", "The remaining notes are on the crystal's structure and ground state.", "Without a U, r²SCAN can turn an insulating oxide or halide with moments into a metal.", "r²SCAN can give a metal moments that are too large, or that the real one lacks, and can choose the wrong order."], "caution": "Some of these results are doubtful; see the notes after them.", "structure": {"cell": {"a": 28.032, "b": 3.585, "c": 10.127, "beta": 102}, "sites": [["V", "4i", 0.0616, 0, 0.0893], ["V", "4i", 0.15, 0, 0.3463], ["V", "4i", 0.1787, 0, 0.0305], ["V", "4i", 0.3047, 0, 0.2117], ["V", "4i", 0.3923, 0, 0.4646], ["V", "4i", 0.4159, 0, 0.1425], ["O", "2a", 0, 0, 0], ["O", "4i", 0.0583, 0, 0.2431], ["O", "4i", 0.0986, 0, 0.9033], ["O", "4i", 0.1252, 0, 0.519], ["O", "4i", 0.1403, 0, 0.1621], ["O", "4i", 0.1928, 0, 0.8441], ["O", "4i", 0.2065, 0, 0.391], ["O", "4i", 0.2345, 0, 0.1209], ["O", "4i", 0.2987, 0, 0.3625], ["O", "4i", 0.3324, 0, 0.01], ["O", "4i", 0.3686, 0, 0.6346], ["O", "4i", 0.3775, 0, 0.2751], ["O", "4i", 0.4286, 0, 0.9566], ["O", "4i", 0.4488, 0, 0.5004], ["O", "4i", 0.4687, 0, 0.2295]], "relaxed_in": "r²SCAN", "starting_structure": "a calculated one from the Materials Project", "slab": {"atoms": 123, "thickness_A": 11.6, "surface_cell": {"a": 3.58, "b": 36.05, "gamma": 87.1}}}, "values": {"mean_surface_energy_J_per_m2": 0.34, "work_function_eV": [6.35, 6.49], "mean_tensile_surface_stress_averaged_over_directions_N_per_m": 0.9, "outer_atoms_move_out_from_slab_middle_A": [{"O": 0.09}, {"O": 0.12}], "moment_within_spheres_of_topmost_atoms_μB": [{"V": 0.0}, {"V": 0.08}], "their_moment_within_spheres_in_the_crystal_μB": [{"V": 0.09}, {"V": 0.31}]}, "ground_state": {"method": "r²SCAN", "program": "dft", "energy_above_hull_meV_per_atom": 28, "magnetic_order": "ferromagnetic", "kind_of_order_is_decided_in_this_method": false}, "notes_on_the_results": {"notes": ["The atoms of so soft a crystal can stay where the learned potential left them, with forces under the limit, so the outer atoms' moves are unsure.", "In r²SCAN+U (U = 1 eV on V) the crystal has a gap of 0.14 eV. Here it's relaxed and cut without the U, which our slabs keep only for closed shells, or for magnets with a clear gap. The slab's d or f electrons may still have settled in other orbitals than the crystal's, which isn't checked directly.", "The remaining notes are on the crystal's structure and ground state.", "The magnetic order is undecided, since the lowest states are too close to rank with confidence.", "The ground state's Fermi level lies about 0.6 eV above a gap of about 1.2 eV, with 2 electrons between them for every 41 atoms."]}, "run_times": {"this_property": ["The learned potential PET-OMat, first guess at the structure, which DFT may not use (41 atoms): 11 s on 4 vCPUs (AMD EPYC).", "The learned potential PET-OMat, screening and relaxations of candidate slabs, 5 runs: from 9 s (at most 96 atoms) to 14 min (at most 173 atoms, 8 faces) on 16 vCPUs (AMD EPYC), summing to 31 min.", "r²SCAN relaxation in a fixed cell, 3 runs (spin-polarised, cell with vacuum): from 6.3 min (82 atoms, 24 k-points, 9 steps) to 17 min (123 atoms, 11 k-points, 9 steps) on 16 vCPUs (AMD EPYC), summing to 33 min.", "r²SCAN single point, 5 runs (spin-polarised): from 4.2 min (82 atoms, 48 k-points, cell with vacuum) to 13 min (123 atoms, 48 k-points, cell with vacuum) on 16 vCPUs (AMD EPYC), summing to 42 min.", "r²SCAN single point (123 atoms, 32 k-points, spin-polarised, cell with vacuum): 9.2 min on 32 vCPUs (AMD EPYC).", "Together these used 33 vCPU-hours.", "These runs were for 3 cuts of its faces together."]}}